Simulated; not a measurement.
{"property": "core-level binding energies and their shifts (XPS)", "surface": "hydroxylated α-Al₂O₃(0001), with 15.3 bridging OH per nm²", "species": "What this step leaves on the surface.", "step": "First ligand exchange, on hydroxylated α-Al₂O₃(0001), with 15.3 bridging OH per nm²: TiCl₄ binds at O–H and loses Cl as HCl", "equation": "O–H* + TiCl₄ → O–TiCl₃* + HCl", "notation": "A star marks what is bound to the surface.", "molecules": ["TiCl₄, titanium tetrachloride", "HCl, hydrogen chloride"], "structure_from": "r²SCAN+rVV10 in our DFT code relaxed it, after a search with a learned potential. In that functional the step's energy is -1.33 eV, where a negative one is downhill. That doesn't show that the step occurs, and the product may have lower forms.", "series": ["Core levels after a step on several surfaces: TiCl₄ binds at X–H and loses Cl as HCl, changing the surface", "Core levels after a step on hydroxylated α-Al₂O₃(0001), with 15.3 bridging OH per nm²: MCl₄ binds at O–H and loses Cl as HCl, changing the central atom M", "Core levels after a step on hydroxylated α-Al₂O₃(0001), with 15.3 bridging OH per nm²: TiL₄ binds at O–H and loses L as HL, changing the ligand L", "Core levels after a step on hydroxylated α-Al₂O₃(0001), with 15.3 bridging OH per nm²: TiCl₄ loses one Cl after another, the first as it arrives from the gas, changing the number of ligands already lost"], "slab": "The slab was cut from the bulk crystal, with 4 Al–O₃–Al layers, of which the lowest is held. Each outer Al was replaced by three H. Its back is bare and relaxed. Here its cell has 49 Al, 84 O, 20 H, Ti and 3 Cl in all, on 1.37 nm², which makes 0.73 of the added species per nm².", "definition": "A binding energy is the energy that takes one electron out of that atom's core shell, with the other electrons relaxed and the nuclei held, as in the main line of an X-ray photoelectron spectrum (XPS). It counts from the clean face's vacuum level, with the substrate's own lines held where they are on the clean face, as spectra are aligned in practice. A measured spectrum counts from the sample's Fermi level, and so lies several eV lower, so it's the distances between the lines here, the substrate's included, that compare with one. A shift is this line less the other, so that a positive one is a higher binding energy. Its initial-state part is the change in the depth of the shell's Kohn–Sham level without a hole, and its final-state part is the rest, which is negative where the hole is better screened. Satellites, multiplets and vibrations are left out.", "method": "Plane-wave PAW DFT in VASP 6.6.1, in r²SCAN, HSE06 and PBEsol, all on that one structure, with a cutoff of 450 eV, real-space projectors, Gaussian smearing of 0.05 eV, the Γ point, and the Coulomb kernel cut off across the vacuum. The PAW files are Al_GW, O, H, Ti_sv and Cl_GW. Each energy is the difference of two self-consistent total energies, with and without the hole (ΔSCF). The hole is spherical and has no spin, and the rest of the core is frozen. The runs have no spin. The electron leaves the slab. Our own classical correction turns the thin slab, with a hole in every cell, into a thick solid with one hole. It treats the hole as a charge in a layered dielectric (after Komsa and Pasquarello, Phys. Rev. Lett. 110, 095505, 2013), whose permittivity is the slab's own answer to a field in r²SCAN. With a hole the bands' fillings are held, with few or no empty bands, so VASP's warnings of too few bands and of their order are expected. The energy is minimised until a step gains under 3 meV, or for at most 16 steps (twice, if those still gain over 30), in PBEsol from the ground state's orbitals, and then in each other functional from the last one's. That aims at the state which grows out of the ground state, though where the hole pulls an empty level down, electrons can drift into it. Charges are Bader's, from critic2, and count the hole's own. They're only a rough guide to a shift, since a hole makes its atom's basin swell, and the border between two atoms of one element moves easily. So a species' gain of Bader electrons overstates what the hole draws from the slab, most of all where its atom is bonded to the surface. A bond here is a distance within about 0.4 Å of the sum of two covalent radii.", "scale": "The calculation gives only differences, so each functional is made to match one measured line of each element, which no shift depends on: Ti 2p3/2 at 453.8 eV from the Fermi level in titanium (as given by the X-Ray Data Booklet), with HSE06 made to match r²SCAN on TiCl4 gas instead; Cl 2p3/2 at 207.39 eV in HCl gas (as given by Beach, 1985); O 1s at 539.9 eV in H2O gas (as given by Ozaki et al., 2016); Al 2p3/2 at 72.7 eV from the Fermi level in aluminium (as given by Preobrajenski et al., 2021), with HSE06 made to match r²SCAN on AlCl3 gas instead. ", "known_errors": "Our lab check was on OH, water and small molecules on oxides, half of them on TiO₂. r²SCAN missed 14 measured shifts between two lines of one element in one sample by 0.30 eV on average, or 11% of their mean size (HSE06 by 0.31 eV and PBEsol by 0.29 eV), and by 1.1 at most, and had the right sign in 14 of the 14 of 0.2 eV or more. It missed 4 distances between lines of unlike elements by 0.34 eV on average, or 0.16% (HSE06 by 0.26 eV and PBEsol by 0.53 eV), and by 0.5 at most. That met our own marks. It had no case like this one, with such a species on this sort of substrate, so these values' errors may be larger. A transition metal's own line in a compound is less sure: r²SCAN missed 6 measured shifts of Ti, Cr, Fe and Co between gases by 0.45 eV on average, or 18% (HSE06 by 0.30 eV). The scale of Ti and Al is set in a metallic crystal, and carries over to other materials less well. On such scales r²SCAN's binding energies of gases were off from measurements by -0.1 to +0.1 eV for Sn, -1.2 to -0.3 eV for Ti, -1.1 to -0.3 eV for Cr, +0.3 to +0.4 eV for Fe and +0.2 to +0.9 eV for Co (at most 0.3%), and no other element was tested. A distance between such a line and another element's has that error too, and shifts between like compounds should be surer. On the molecules by which we chose the PAW files, r²SCAN's shifts differed on average from those of all-electron PySCF, whose whole core relaxes, by 0.09 eV for Ti (3%; 3 molecules; 0.10 eV in the final-state part alone), 0.09 eV for Cl (3%; 7 molecules; 0.03 eV in the final-state part alone), 0.03 eV for O (2%; 8 molecules; 0.05 eV in the final-state part alone) and 0.15 eV for Al (6%; 6 molecules; 0.09 eV in the final-state part alone). In tests on a few insulators and semiconductors, a line moved by 0.03 eV on average and 0.16 at most with the holes twice as far apart, at the same coverage (21 holes, in PBEsol); by 0.03 eV on average and 0.10 at most with a thicker slab (9 holes, in PBEsol); by 0.01 eV on average and 0.08 at most with a finer k-mesh (15 holes, in PBEsol); by 0.03 eV on average and 0.13 at most with a cutoff of 600 eV and exact projectors (9 holes, in r²SCAN). Between our thin slabs of one compound, the distance of the substrate's own lines from each other varies by up to about 0.4 eV (0.7 in SrTiO₃). No shift of a surface species from a free molecule was checked against measurements, and such a one also has the error of the face's vacuum level. The lines are for this coverage, and include the field of the species in the other cells. In three PBEsol tests outside metals, a quarter of the coverage moved a line by 0.14 to 0.37 eV, or 14 to 27% of the species' change to the vacuum level. A line also depends on its structure: bonds 0.02 Å shorter moved one molecule's Hf 4f by 0.22 eV.", "substrate": {"about": "Its own lines are of a hole on one atom near the clean slab's middle, which is only 4 Å under its outermost atoms, moved by their initial-state shifts to the mean of that element's atoms there.", "binding_energy_eV": {"Al 2p3/2": {"r²SCAN": 77.52, "HSE06": 77.42, "PBEsol": 77.28}, "O 1s": {"r²SCAN": 534.24, "HSE06": 534.16, "PBEsol": 534.34}}, "standard_deviation_of_those_atoms'_levels_in_r²SCAN_eV": {"Al": 0.13, "O": 0.04}, "electronic_permittivity_in_the_slab's_middle_in_r²SCAN": 3.2, "change_of_the_vacuum_level_from_the_clean_face's_in_r²SCAN_eV": 1.52}, "lines": [{"line": "Ti 2p3/2", "atom": "Ti1", "which_is": "Ti in Cl3Ti, bonded to 3 Cl, and to 3 O of the surface", "atoms_like_it_with_itself": 1, "bond_lengths_ang": {"Cl": [2.27, 2.3, 2.34], "surface O": [1.82, 2.12, 2.2]}, "height_over_the_clean_face's_outermost_heavy_atom_ang": 1.5, "rerun": "So r²SCAN and HSE06 were run again from r²SCAN's own ground state, which stops sooner, with less of that transfer, and those are the values here. Where a transfer is real, the first value may be the better one. PBEsol's correction for the images takes the new dipole too. At first r²SCAN gave 461.85 eV.", "doubt": "Its energy was slow to settle, probably as electrons drifted into a level that the hole pulls down. So every functional's value may include some or all of that transfer, and a measured line may be split, or lie higher. ", "binding_energy_eV": {"r²SCAN": 462.0, "HSE06": 462.19, "PBEsol": 461.54}, "shifts": [{"from": "free TiCl4's Ti bonded to 4 Cl", "eV": {"r²SCAN": -2.95, "HSE06": -2.76, "PBEsol": -3.01}, "initial-state_part_in_r²SCAN_eV": -1.71, "final-state_part_in_r²SCAN_eV": -1.24}], "in_r²SCAN": {"bader_charge_without_and_with_the_hole_e": [2.18, 1.92], "species'_gain_of_bader_electrons_with_the_hole": 0.6, "correction_for_the_hole's_images_already_included_eV": 2.35}}, {"line": "Cl 2p3/2", "atom": "Cl2", "which_is": "Cl in Cl3Ti, bonded to Ti", "atoms_like_it_with_itself": 1, "bond_lengths_ang": {"Ti": [2.34]}, "hydrogen_bonds": ["accepted from O, 2.31 Å from the H"], "height_over_the_clean_face's_outermost_heavy_atom_ang": 2.6, "binding_energy_eV": {"r²SCAN": 202.03, "HSE06": 202.05, "PBEsol": 202.08}, "shifts": [{"from": "free TiCl4's Cl bonded to Ti", "eV": {"r²SCAN": -4.0, "HSE06": -4.02, "PBEsol": -3.95}, "initial-state_part_in_r²SCAN_eV": -3.1, "final-state_part_in_r²SCAN_eV": -0.9}], "in_r²SCAN": {"bader_charge_without_and_with_the_hole_e": [-0.64, 0.05], "species'_gain_of_bader_electrons_with_the_hole": 0.23, "correction_for_the_hole's_images_already_included_eV": 2.46}}, {"line": "Cl 2p3/2", "atom": "Cl3", "which_is": "Cl in Cl3Ti, bonded to Ti", "atoms_like_it_with_itself": 2, "bond_lengths_ang": {"Ti": [2.27]}, "hydrogen_bonds": ["accepted from O, 2.32 Å from the H"], "height_over_the_clean_face's_outermost_heavy_atom_ang": 2.7, "binding_energy_eV": {"r²SCAN": 202.61, "HSE06": 202.64, "PBEsol": 202.63}, "shifts": [{"from": "free TiCl4's Cl bonded to Ti", "eV": {"r²SCAN": -3.42, "HSE06": -3.42, "PBEsol": -3.4}, "initial-state_part_in_r²SCAN_eV": -2.5, "final-state_part_in_r²SCAN_eV": -0.92}], "in_r²SCAN": {"bader_charge_without_and_with_the_hole_e": [-0.59, 0.07], "species'_gain_of_bader_electrons_with_the_hole": 0.23, "range_of_the_like_atoms'_initial-state_shifts_from_this_one_eV": [0.0, 0.05], "correction_for_the_hole's_images_already_included_eV": 2.47}}, {"line": "O 1s", "atom": "O4", "which_is": "surface O bonded to H and 2 Al, and to Ti of the species", "atoms_like_it_with_itself": 1, "bond_lengths_ang": {"H": [0.98], "Al": [1.86, 2.02], "species Ti": [2.2]}, "hydrogen_bonds": ["donated to O, 2.05 Å from the H", "donated to O, 2.09 Å from the H"], "height_over_the_clean_face's_outermost_heavy_atom_ang": 0.0, "binding_energy_eV": {"r²SCAN": 535.84, "HSE06": 535.81, "PBEsol": 535.8}, "shifts": [{"from": "the substrate's own line", "eV": {"r²SCAN": 1.6, "HSE06": 1.66, "PBEsol": 1.46}, "initial-state_part_in_r²SCAN_eV": 1.24, "final-state_part_in_r²SCAN_eV": 0.36}], "in_r²SCAN": {"bader_charge_without_and_with_the_hole_e": [-1.48, -0.92], "correction_for_the_hole's_images_already_included_eV": 2.24}}, {"line": "O 1s", "atom": "O5", "which_is": "surface O bonded to H and 2 Al, and to Ti of the species", "atoms_like_it_with_itself": 1, "bond_lengths_ang": {"H": [0.98], "Al": [1.89, 2.0], "species Ti": [2.12]}, "hydrogen_bonds": ["donated to O, 2.12 Å from the H", "donated to O, 2.05 Å from the H"], "height_over_the_clean_face's_outermost_heavy_atom_ang": 0.0, "binding_energy_eV": {"r²SCAN": 536.15, "HSE06": 536.13, "PBEsol": 536.1}, "shifts": [{"from": "the substrate's own line", "eV": {"r²SCAN": 1.91, "HSE06": 1.97, "PBEsol": 1.76}, "initial-state_part_in_r²SCAN_eV": 1.63, "final-state_part_in_r²SCAN_eV": 0.28}], "in_r²SCAN": {"bader_charge_without_and_with_the_hole_e": [-1.47, -0.92], "correction_for_the_hole's_images_already_included_eV": 2.24}}, {"line": "O 1s", "atom": "O6", "which_is": "surface O bonded to 2 Al, and to Ti of the species", "atoms_like_it_with_itself": 1, "bond_lengths_ang": {"Al": [1.86, 1.99], "species Ti": [1.82]}, "hydrogen_bonds": ["accepted from O, 2.27 Å from the H"], "height_over_the_clean_face's_outermost_heavy_atom_ang": 0.0, "binding_energy_eV": {"r²SCAN": 534.24, "HSE06": 534.21, "PBEsol": 534.35}, "shifts": [{"from": "the substrate's own line", "eV": {"r²SCAN": 0.0, "HSE06": 0.05, "PBEsol": 0.0}, "initial-state_part_in_r²SCAN_eV": 0.63, "final-state_part_in_r²SCAN_eV": -0.63}], "in_r²SCAN": {"bader_charge_without_and_with_the_hole_e": [-1.34, -0.84], "correction_for_the_hole's_images_already_included_eV": 2.3}}], "agreement_of_the_functionals": {"shifts_whose_sign_they_agree_on": 5, "shifts_whose_sign_they_disagree_on": 0, "other_shifts_within_0.1_eV_of_zero_in_one_or_more": 1, "their_mean_span": "0.13 eV, or 6% of the shifts' mean size"}, "clean_face's_top_atoms'_binding_energies_in_r²SCAN_eV": ["O bonded to H and 2 Al, 0.0 Å deep: 535.89", "O bonded to 4 Al, 2.2 Å deep: 534.48"], "structure": {"about": "In Å, with z along the outward normal. The atoms with lines are numbered, and the rest of the species and the slab's nearest atoms follow.", "cell_ang": [[12.576, 0.0, 0.0], [-6.288, 10.891, 0.0], [0.0, 0.0, 20.0]], "atoms": ["Ti1 0.00 0.00 0.00", "Cl2 1.67 1.19 1.14", "Cl3 0.27 -1.88 1.25", "O4 -0.07 1.64 -1.46", "O5 1.51 -0.33 -1.45", "O6 -0.94 -0.66 -1.42", "Cl -1.72 0.91 1.22", "H -0.97 2.02 -1.46", "H 2.28 0.28 -1.38", "Al -2.51 -0.35 -2.37", "Al 1.07 2.80 -2.36", "Al 1.95 -1.91 -2.39", "Al 0.16 0.19 -2.84", "H -2.93 1.18 -0.60", "H -1.25 -2.91 -1.41", "H 2.68 2.31 -0.61", "H 0.92 -3.11 -0.61", "O 0.58 -1.41 -3.64", "O 1.34 1.33 -3.64", "O -1.42 0.62 -3.65", "H -3.21 -1.74 -0.61", "O -0.32 3.24 -3.61", "O -2.90 1.21 -1.56", "O 3.07 -0.93 -3.60", "O 2.60 2.30 -1.57", "O 0.79 -3.00 -1.55", "O 0.65 4.32 -1.47", "O -2.22 -1.78 -3.61", "O -3.60 -1.46 -1.44", "O 3.46 -2.33 -1.51", "O -1.87 3.86 -1.51"]}, "run_times": ["the ground state of a slab in VASP, in PBEsol and then r²SCAN and then HSE06, with its answer to a field (157 atoms): 2,375 s on 16 vCPUs (Intel Xeon).", "a core hole of a slab in VASP, in PBEsol and then r²SCAN and then HSE06, 6 runs (157 atoms): 905 to 1,613 s each on 16 vCPUs (AMD EPYC, Intel Xeon).", "a core hole of a slab in VASP, in r²SCAN and then HSE06 (157 atoms): 1,193 s on 16 vCPUs (Intel Xeon)."]}